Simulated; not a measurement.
{"property": "adsorption energy", "adsorbate": "RuO4", "adsorbate_name": "ruthenium tetroxide", "adsorbate_formula": "O4Ru", "surface": "a free sheet of graphene", "series": ["Adsorption of compounds of Ru on a free sheet of graphene, changing the ligands", "Adsorption of RuO4 on layered materials, changing the material"], "definition": "The energy of the slab with one adsorbate, less those of the relaxed clean slab and the free adsorbate, so that a negative one means binding. It has no zero-point, thermal or spin–orbit term.", "method": "Plane-wave PAW DFT, with a dipole correction and Gaussian smearing of 0.2 eV, extrapolated to none. r²SCAN+rVV10 relaxed the slabs at a cutoff of 570 eV with a shifted 3×3 mesh. rev-vdW-DF2 and RPBE-D3 are self-consistent single points on those structures, at 510 eV. D3 is the dftd3 library's, with zero damping for RPBE. The free adsorbate is in a box, at Γ with 0.01 eV of smearing. The DFT code's cutoffs are the middle of a smooth edge, and its single points have its search for lower electronic states. The slab's runs have no spin, and that with the adsorbate was tested for a magnetic state.", "slab": "The sheet has the bulk crystal's lattice, and one atom is held so that it can't drift. Its cell has 50 C, and one adsorbate on one side, which is 0.77 per nm².", "search": "The learned potential PET-MAD with D3 and another learned potential proposed poses from 208 starts and 48 further moves. DFT took a few steps in 6 trials, and went on to relax 3. The search was for the whole molecule, and didn't look for its reactions, whose products may lie much lower. Starts were put in contact, so a barrier may lie between the gas and a structure here.", "known_errors": "Against 9 measured energies of hydrocarbons, N₂ and CO on graphite or graphene, r²SCAN+rVV10 passed our check. It missed them by 0.01 eV on average (3% of their mean), and changes between like cases by 0.02 eV (7%). The other methods' errors in the energies were 6% in rev-vdW-DF2 and 6% in RPBE-D3. None of those adsorbates had Ru, so this case counts as unchecked. In 76 adsorptions of molecules on silicon and, less often, its oxide and nitride, mostly weak ones, the mean differences from our values corrected to CCSD(T) were 8% (0.05 eV) for r²SCAN+rVV10, 10% for rev-vdW-DF2, 12% for ωB97M-V, 15% for RPBE-D3 and 17% for HSE06-D3. In 70 random cases, two searches that were at least as thorough as this one differed by over 0.05 eV in five (by up to 1.2 eV, or about 50%), and in a sixth only one of them found a minimum with the molecule whole. So a lower structure is missed in a few per cent or more. In 25 cases, 1.3 to 2 times the area moved the energy by 0.02 eV on average (1%), and 0.19 at most. In 27 cases on nine crystalline faces, a slab half as thick again moved it by 0.01 eV on average (1%) and 0.08 at most, but on rutile TiO₂(110) the thickness moved it by up to 0.3 eV (12%).", "adsorption_energy_eV": {"r²SCAN+rVV10": -0.48, "rev-vdW-DF2": -0.43, "RPBE-D3": -0.49}, "agreement": "The 3 functionals agree on the sign. They span 0.06 eV, or 12% of r²SCAN+rVV10's value.", "in_r²SCAN+rVV10": {"geometry": {"about": "A bond here is a distance within 0.4 Å of the sum of two covalent radii, or 0.3 Å with H.", "binding": "No atom of it is within bonding distance of the surface, and it has no ordinary hydrogen bond.", "pair_that_comes_nearest_to_a_bond_ang": {"adsorbate Ru to surface C": 3.55}, "height_of_its_lowest_O_over_the_outermost_C_ang": 2.95, "its_most_changed_bonds_free_and_adsorbed_ang": {"Ru–O": [[1.682, 1.695], [1.682, 1.694], [1.682, 1.694], [1.682, 1.688]]}, "largest_move_in_the_slab_but_for_H_ang": {"C": 0.03}, "shortest_distance_to_its_periodic_images_ang": 9.51}, "parts_of_the_energy_eV": {"straining_the_slab": 0.0, "straining_the_adsorbate": 0.01, "joining_the_two_in_those_shapes": -0.49}, "rVV10's_term_within_the_whole_eV": -0.21, "bader_charges_e": {"net_on_the_adsorbate's_atoms": -0.26}, "dipole_of_the_free_adsorbate_debye": 0.0, "work_function_clean_and_covered_eV": [4.27, 5.48], "vibrations": {"about": "Harmonic and unscaled. The slab is fixed. Modes against the surface are rough, and those under 100 cm⁻¹ aren't listed.", "free_per_cm": [987, 986, 986, 966, 363, 363, 363, 336, 336], "adsorbed_per_cm": [969, 954, 953, 914, 343, 343, 337, 303, 303], "change_of_zero_point_energy_on_adsorption_eV": 0.0}, "structure": {"about": "In Å, from the slab's nearest atom, with z along the outward normal.", "cell_ang": [[12.274, 0.0, 0.0], [-6.137, 10.629, 0.0], [0.0, 0.0, 17.0]], "adsorbate": ["Ru -0.01 -2.83 3.53", "O -0.02 -2.82 5.22", "O 1.37 -3.62 2.97", "O -1.39 -3.63 2.96", "O -0.01 -1.23 2.96"], "nearest_atoms_of_the_slab": ["C 0.00 0.00 0.00", "C -2.45 -4.25 0.00", "C 2.46 -4.25 0.00", "C -1.23 -0.71 0.00", "C -2.45 -2.83 0.00", "C 1.23 -0.71 0.00", "C -1.23 -4.96 0.00", "C 2.46 -2.83 0.00", "C 1.23 -4.96 0.00", "C -1.23 -2.12 -0.01", "C 1.23 -2.12 -0.01", "C 0.00 -4.25 -0.01", "C 0.00 -2.83 -0.01"]}}, "orbital_levels_from_the_vacuum_eV": {"about": "An empty level within 1.2 eV of the vacuum is left out.", "r²SCAN+rVV10": {"free_adsorbate": {"highest_filled": -9.23, "lowest_empty": -5.73}}}, "runs_below": "They are those on the slab with its adsorbate, and any that ran out of memory. The references' had like inputs, and are left out with their warnings. The first steps were stopped after six on purpose, which the DFT code can call a failure.", "run_times": ["relaxations with a learned potential, and not DFT (55 atoms): 22 s on one shared H100.", "search for poses with the learned potential PET-MAD-S 1.6.0 and D3 (55 atoms): 761 s on 16 vCPUs (AMD EPYC).", "r²SCAN+rVV10 first steps from several poses in the DFT code, 2 runs (55 atoms): 160 to 319 s each on 8 vCPUs (AMD EPYC).", "r²SCAN+rVV10 relaxation, 3 runs (55 atoms): 37 to 192 s each on 8 vCPUs (AMD EPYC).", "r²SCAN+rVV10 forces at displaced structures, for vibrations, in the DFT code (55 atoms): 1,862 s on 8 vCPUs (Intel Xeon).", "r²SCAN+rVV10 single point (55 atoms): 1,026 s on 8 vCPUs (Intel Xeon).", "rev-vdW-DF2 and RPBE single points (55 atoms): 40 s on 8 vCPUs (AMD EPYC)."]}